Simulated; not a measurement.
{"formula": "CrTa2O6", "space_group": "P4_2/mnm", "property": "Bader charges", "method": {"name": "r²SCAN+U (U = 1 eV on Cr), with Bader's analysis of the density", "program": "our DFT code", "known_error": "In our tests on over 100 crystals, our DFT code's and VASP's mean charges of an element differed by 0.01 e in the median, and by about 0.3 e at most, in perchlorates, where our DFT code's match a calculation with all the electrons."}, "notes": ["A Bader charge is not an oxidation state: in a salt it's usually smaller, and in an alloy it also counts how the atoms share the space.", "Our own script averages the atoms' charges, and gives any maximum of the density on a bond between two like atoms of a non-metal or metalloid to those atoms.", "Electrons between the atoms, as in an electride, count as an atom's unless the density has a maximum there.", "The values leave out spin–orbit coupling.", "The remaining notes are on the crystal's structure and ground state.", "r²SCAN+U can choose the wrong magnetic order, or give one to a crystal that really has none."], "caution": "The crystal's structure or ground state is in some doubt; see the notes after the results.", "structure": {"cell": {"a": 4.717, "c": 9.171}, "sites": [["Cr", "2a", 0, 0, 0], ["Ta", "4e", 0, 0, 0.3348], ["O", "4f", 0.3053, 0.3053, 0], ["O", "8j", 0.3007, 0.3007, 0.3293]], "relaxed_in": "r²SCAN+U (U = 1 eV on Cr)", "starting_structure": "a calculated one from the Materials Project"}, "values": {"mean_charges_e": {"Cr": 1.77, "Ta": 2.94, "O": -1.28}, "mean_basin_volumes_Å3": {"Cr": 8.4, "Ta": 9.3, "O": 12.5}}, "ground_state": {"method": "r²SCAN+U", "program": "our DFT code", "energy_above_hull_meV_per_atom": 27, "magnetic_order": "ferromagnetic", "kind_of_order_is_decided_in_this_method": false}, "notes_on_the_results": {"notes": ["The remaining notes are on the crystal's structure and ground state.", "The lowest calculated mixture of competing phases rests on the fitted energy of Cr, with which that metal's compounds are usually off by 0.1 eV for each of its atoms, and seldom by over 0.3. Alloys and other metal-rich compounds of Cr are left out in r²SCAN+U, and one of them might lower the mixture.", "The magnetic order is undecided, since the lowest states are too close to rank with confidence.", "The crystal comes out as a metal with its U, which suits insulators: a U favours moments, and an order of charges or orbitals that would open a gap can be missed."]}, "run_times": {"this_property": ["Our DFT code, r²SCAN+U single point with Bader charges (18 atoms, 432 k-points, spin-polarised): 21 s on 16 vCPUs (AMD EPYC)."]}}